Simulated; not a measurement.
{"formula": "Ca2MgBi2", "space_group": "P2_1/c", "property": "Bader charges", "method": {"name": "r²SCAN+rVV10, with Bader's analysis of the density", "program": "our DFT code", "known_error": "In our tests on over 100 crystals, our DFT code's and VASP's mean charges of an element differed by 0.01 e in the median, and by about 0.3 e at most, in perchlorates, where our DFT code's match a calculation with all the electrons."}, "notes": ["Sites are numbered by element in the order of the structure's list, and are given only where an element's atoms differ by 0.05 e or more.", "A Bader charge is not an oxidation state: in a salt it's usually smaller, and in an alloy it also counts how the atoms share the space.", "Our own script averages the atoms' charges, and gives any maximum of the density on a bond between two like atoms of a non-metal or metalloid to those atoms.", "The values leave out spin–orbit coupling.", "The remaining notes are on the crystal's structure and ground state.", "The ground state's two gaps alone don't show whether spin–orbit coupling has inverted the bands.", "Without spin–orbit coupling, the gap in r²SCAN+rVV10 of a compound of Pb, Bi or Po can be far wider than the real one, as it is in PbTe and Bi₂Te₃.", "With spin–orbit coupling a gap in r²SCAN+rVV10 is usually too narrow, unless the bands are inverted, so it needn't be nearer the real one than the gap without."], "values": {"mean_charges_e": {"Ca": 1.4, "Mg": 1.48, "Bi": -2.14}, "charges_of_unlike_sites_e": {"Bi1": -2.08, "Bi2": -2.2}, "mean_basin_volumes_Å3": {"Ca": 16.3, "Mg": 7.9, "Bi": 57.8}}, "structure": {"cell": {"a": 9.611, "b": 8.31, "c": 7.824, "beta": 92.15}, "sites": [["Ca", "4e", 0.0903, 0.2468, 0.0083], ["Ca", "4e", 0.3412, 0.7069, 0.4909], ["Mg", "4e", 0.3782, 0.0846, 0.339], ["Bi", "4e", 0.1235, 0.5687, 0.7537], ["Bi", "4e", 0.3716, 0.0891, 0.7259]], "relaxed_in": "r²SCAN+rVV10", "starting_structure": "a calculated one from the Alexandria database"}, "ground_state": {"method": "r²SCAN+rVV10", "program": "our DFT code", "energy_above_hull_meV_per_atom": 26, "magnetic_order": "none"}, "notes_on_the_results": {"notes": ["The remaining notes are on the crystal's structure and ground state.", "The crystal lies 26 meV per atom above another structure of this formula, one from OQMD in space group Cmc2_1."]}, "run_times": {"this_property": ["Our DFT code, r²SCAN+rVV10 single point with Bader charges (20 atoms, 72 k-points): 43 s on 16 vCPUs (Intel Xeon)."]}}